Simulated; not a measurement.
{"formula": "CsCrP2OS6", "space_group": "C2", "property": "magnetic ordering temperature, exchange couplings and magnons", "method": {"name": "r²SCAN+rVV10 fit to collinear orders' energies, with a classical Monte Carlo", "program": "The DFT code and UppASD 6.0.2", "known_error": "On insulators in our tests, it came within a quarter of the measured ordering temperature for 8 of 17, and was mostly too high."}, "notes": ["These values belong to the calculated collinear order, which may well not be the real one, and another order would have others.", "The couplings are from the energies of collinear orders, with the relaxed crystal held. 10 runs were made, in cells of up to 22 atoms. The k-meshes have 36 to 45 points.", "The model leaves out anisotropy, which can hold a collinear order against a small gain.", "The Curie–Weiss temperature is much rougher than an ordering temperature, and can have the wrong sign where couplings compete.", "A coupling's neighbours are the number of such pairs that an atom of its first site has, on average.", "With the same couplings, quantum spins S would have mean-field and Curie–Weiss temperatures (S + 1)/S times as large as these classical ones.", "For Cr, Mn, Fe and Ni, r²SCAN's couplings are about 1.2 to 2.2 times too strong (judging by Alaei et al., arXiv:2504.15764). Classical spins order too low, which partly hides that in the temperature.", "The remaining notes are on the crystal's structure and ground state.", "Without a U, the gap in r²SCAN+rVV10 of a compound with moments on an open d shell can be several times too narrow.", "r²SCAN+rVV10 can choose the wrong magnetic order, or give one to a crystal that really has none."], "caution": "Some of these results are doubtful; see the notes after them.", "structure": {"cell": {"a": 5.878, "b": 10.073, "c": 9.34, "beta": 97.39}, "sites": [["Cs", "2a", 0, 0, 0], ["Cr", "2b", 0, 0.3814, 0.5], ["P", "4c", 0.0397, 0.7288, 0.6573], ["O", "2b", 0, 0.6508, 0.5], ["S", "4c", 0.0416, 0.607, 0.1957], ["S", "4c", 0.1135, 0.2644, 0.3095], ["S", "4c", 0.1398, 0.9037, 0.3595]], "relaxed_in": "r²SCAN+rVV10", "starting_structure": "a calculated one from the Open Quantum Materials Database"}, "values": {"curie_temperature_K": null, "mean_field_temperature_K": null, "curie_weiss_temperature_K": 12, "model_keeps_the_order": false, "magnon_bandwidth_meV": null, "mean_spins_with_what_they_induce_μB": {"Cr": 3.0}, "chief_couplings": [{"pair": "Cr–Cr", "distance_Å": 5.83, "neighbours": 4, "J_meV": 0.08}, {"pair": "Cr–Cr", "distance_Å": 5.88, "neighbours": 2, "J_meV": 1.34}, {"pair": "Cr–Cr", "distance_Å": 9.34, "neighbours": 2, "J_meV": -0.01}]}, "ground_state": {"method": "r²SCAN+rVV10", "program": "dft", "energy_above_hull_meV_per_atom": 184, "magnetic_order": "ferromagnetic", "kind_of_order_is_decided_in_this_method": false}, "notes_on_the_results": {"notes": ["They are fitted to E = −Σ J e·e over pairs of unit vectors, so a positive J favours parallel spins. There are 3 couplings, out to 9.3 Å, which take in those of longer bonds. The fit misses the energies by 0.01 meV per spin, where those energies span 2.9 meV per spin.", "All of one atom's couplings add up to: Cr +2.99 meV.", "Cooled in UppASD, the model ends in another collinear order, 0.03 meV per spin below this order. That gain is 1.8% of the cooled state's energy. In that state the Cr–Cr pairs at 9.34 Å that are parallel in this order have a mean cosine of −1.00.", "In a classical Monte Carlo (UppASD) the cooled state orders at 4.4 K, against 12 K in mean field. Since that state isn't the collinear order that was calculated, neither of its temperatures is given as a value. In one direction its order has next to no stiffness, since its layers or chains are hardly coupled or since couplings cancel, and a lone layer or chain of such spins never quite orders. So the Monte Carlo's figure is only an estimate: the temperature at which the order spreads across the finite sample that was simulated, or across one of its layers. Whether and where the real crystal orders would depend on its anisotropy and on quantum fluctuations, which are left out.", "The remaining notes are on the crystal's structure and ground state.", "The crystal's relaxation moved far from the starting structure.", "The magnetic order is undecided, since the lowest states are too close to rank with confidence."]}, "run_times": {"this_property": ["r²SCAN+rVV10 single point, 10 runs (22 atoms, spin-polarised): from 7 s to 56 s (both of those: 45 k-points) on 16 vCPUs, summing to 3.6 min.", "UppASD, classical Heisenberg Monte Carlo temperature scan with the model's ground state (1 spin and 4 couplings per cell, supercells of some thousands of spins): 34 s on 16 vCPUs (AMD EPYC).", "Together these used 67 vCPU-minutes."]}}